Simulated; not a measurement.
{"formula": "Mg2PtNpO8", "space_group": "Cmmm", "property": "Bader charges", "method": {"name": "r²SCAN, with Bader's analysis of the density", "program": "our DFT code", "known_error": "In our tests on over 100 crystals, our DFT code's and VASP's mean charges of an element differed by 0.01 e in the median, and by about 0.3 e at most, in perchlorates, where our DFT code's match a calculation with all the electrons."}, "notes": ["Sites are numbered by element in the order of the structure's list, and are given only where an element's atoms differ by 0.05 e or more.", "A Bader charge is not an oxidation state: in a salt it's usually smaller, and in an alloy it also counts how the atoms share the space.", "Our own script averages the atoms' charges, and gives any maximum of the density on a bond between two like atoms of a non-metal or metalloid to those atoms.", "Electrons between the atoms, as in an electride, count as an atom's unless the density has a maximum there.", "The values leave out spin–orbit coupling.", "The remaining notes are on the crystal's structure and ground state.", "A partly filled 5f shell has several states in r²SCAN, and a calculation can end in one that is up to 0.1 eV per atom above the lowest, with another gap and another ranking of the magnetic orders.", "The ground state's moments on neptunium are the spins alone, without the orbital moments that spin–orbit coupling brings. The real moments on neptunium, and their order, may be quite different, or they may vanish.", "r²SCAN puts the filled 5f levels of neptunium too high and the empty ones too low, which can close a gap.", "Without a U, r²SCAN can turn an insulating oxide or halide with moments into a metal.", "The magnetic orders were compared without spin–orbit coupling, which is strong on Pt, and can change which is lowest.", "r²SCAN can give a metal moments that are too large, or that the real one lacks, and can choose the wrong order."], "values": {"mean_charges_e": {"Mg": 1.77, "Pt": 2.0, "Np": 2.84, "O": -1.05}, "charges_of_unlike_sites_e": {"O1": -0.99, "O2": -1.16, "O3": -1.02}, "mean_basin_volumes_Å3": {"Mg": 4.7, "Pt": 11.3, "Np": 14.0, "O": 13.1}}, "structure": {"cell": {"a": 6.507, "b": 6.777, "c": 6.33}, "sites": [["Mg", "4k", 0, 0, 0.2415], ["Pt", "2b", 0.5, 0, 0], ["Np", "2c", 0.5, 0, 0.5], ["O", "4g", 0.2118, 0, 0], ["O", "4h", 0.2027, 0, 0.5], ["O", "8n", 0, 0.3042, 0.2355]], "relaxed_in": "r²SCAN", "starting_structure": "a calculated one from the Alexandria database"}, "ground_state": {"method": "r²SCAN", "program": "our DFT code", "energy_above_hull_meV_per_atom": 93, "magnetic_order": "antiferromagnetic"}, "notes_on_the_results": {"notes": ["The remaining notes are on the crystal's structure and ground state.", "Spin–orbit coupling takes the ground state's density of states at the Fermi level from 0.25 to 0.39 per eV per atom."]}, "run_times": {"this_property": ["Our DFT code, r²SCAN single point with Bader charges (24 atoms, 384 k-points, spin-polarised): 40 s on 16 vCPUs (Intel Xeon)."]}}